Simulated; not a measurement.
{"formula": "Cs2SiTeS2", "space_group": "C2/m", "property": "orbital make-up of the electronic states", "method": {"name": "r²SCAN+rVV10, with Löwdin's projections of the states", "program": "our DFT code", "known_error": "In our tests on 61 crystals, our DFT code and VASP agreed within 0.05 eV on a centre and 1 point on a share nine times in ten, but another choice of orbitals often changes a share by 10 to 60% of itself, and typically moves a centre by 0.1 eV, or by 0.3 for an early metal's d and 0.7 for a metal's p."}, "notes": ["Our DFT code projects the states on free atoms' orbitals, made orthogonal by Löwdin's method, and our own script averages over energy, so counts and shares are approximate.", "A shell's centre is the mean energy of the middle 80% of its filled states, over all its element's atoms, and its marks are the means around their 10% and 90% points. Its count includes its share of the bonds, so a formally empty shell has one too.", "Energies are from the valence-band top, and states are counted down to −17 eV. A shell may have gaps between its marks, so its centre is a mean and needn't be a level. Weight in a distant band can pull a mark far out, and the centre too.", "The shares of the highest filled and the lowest empty state are means over any states that are degenerate with them. Those within 0.3 eV can differ, since a flatter band nearby can outweigh that state.", "The empty d shell of Cs isn't projected on, so the other atoms' shares take in part of that weight.", "These states are calculated without spin–orbit coupling, which would split Cs 5p and Te 5p.", "The remaining notes are on the crystal's structure and ground state.", "The gap in r²SCAN+rVV10 is typically 20 to 30% too narrow, by our tests."], "caution": "Some of these results are doubtful; see the notes after them.", "values": {"filled_shells": {"Cs 5p": {"electrons_per_atom": 6.0, "centre_eV": -8.08, "lower_mark_eV": -8.3, "upper_mark_eV": -7.9}, "Si 3p": {"electrons_per_atom": 2.3, "centre_eV": null, "lower_mark_eV": null, "upper_mark_eV": -2.5}, "Te 5s": {"electrons_per_atom": 1.8, "centre_eV": -9.78, "lower_mark_eV": -10.3, "upper_mark_eV": -5.8}, "Te 5p": {"electrons_per_atom": 4.9, "centre_eV": -0.9, "lower_mark_eV": -3.7, "upper_mark_eV": -0.2}, "S 3p": {"electrons_per_atom": 4.8, "centre_eV": -2.37, "lower_mark_eV": -5.7, "upper_mark_eV": -0.8}}, "shares_within_0.3_eV_of_the_valence_band_top_percent": {"Te 5p": 75, "S 3p": 20, "the rest": 5}, "shares_within_0.3_eV_of_the_conduction_band_bottom_percent": {"S 3p": 26, "Te 5p": 10, "Si 3p": 10, "Te 5s": 1, "the rest": 54}, "shares_of_the_highest_filled_state_percent": {"Te 5p": 77, "S 3p": 19, "the rest": 3}, "shares_of_the_lowest_empty_state_percent": {"S 3p": 21, "Si 3p": 12, "Te 5p": 6, "the rest": 60}}, "structure": {"cell": {"a": 14.574, "b": 7.477, "c": 10.283, "beta": 126.56}, "sites": [["Cs", "4i", 0.0921, 0, 0.3397], ["Cs", "4i", 0.3228, 0, 0.2157], ["Si", "4i", 0.3936, 0, 0.8286], ["Te", "4i", 0.2033, 0, 0.7712], ["S", "4g", 0, 0.2844, 0], ["S", "4i", 0.39, 0, 0.6245]], "relaxed_in": "r²SCAN+rVV10", "starting_structure": "a calculated one from the Open Quantum Materials Database"}, "ground_state": {"method": "r²SCAN+rVV10", "program": "our DFT code", "energy_above_hull_meV_per_atom": 15, "magnetic_order": "none"}, "notes_on_the_results": {"notes": ["Part of Si 3p lies far down, among the s bands, which pull its lower mark down to −12.9 eV, and can pull its centre too, which comes out at −6.08 eV, so neither is given as a value.", "The highest energy at which Cs 5p holds most of the states is −7.88 eV, and the next band begins 0.90 eV above that.", "The rest of the states lies in shells that aren't named, such as most elements' outer s, or in no orbital, as between the atoms. At the conduction-band bottom it is so large that the named shells are a poor description. Most metals' empty p shells aren't projected on, so their neighbours' counts and shares take in part of that weight."]}, "run_times": {"this_property": ["Our DFT code, r²SCAN+rVV10 single point with density of states (12 atoms, 4×4×4 k-mesh, 9×9×9 k-mesh for the density of states): 70 s on 16 vCPUs (Intel Xeon)."]}}